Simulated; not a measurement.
{"formula": "Ce2ThSi6", "space_group": "P6/mmm", "property": "electric field gradients and quadrupole couplings", "method": {"name": "r²SCAN", "program": "dft", "known_error": "In our tests on 74 crystals, none a known magnet or with a U, 83 quadrupole couplings lay typically 10% from the measured ones, but small ones can be far off, and in four salts with nearly degenerate d orbitals Fe's Mössbauer splittings were mostly 1.6 to 3 times too large."}, "notes": ["The gradients are for atoms at rest. Vzz is the tensor's principal value of largest size. A coupling is the size of eQVzz/h, for the isotope's tabulated quadrupole moment Q (Stone, IAEA, INDC(NDS)-0833, 2021).", "Spin–orbit coupling is left out, which can move the gradients at and beside Ce and Th. In our tests it moved some heavy elements' by next to nothing, and Bi's in Bi₂Se₃ by over half.", "We haven't compared a gradient at Th with measurement, so the known error doesn't cover it.", "The gradients are those of the magnetic state, whose order, uneven filling of the orbitals or slight distortion can give a site a gradient or an asymmetry that the structure's symmetry forbids. Where it makes a site's atoms differ, the largest is given. An NQR line leaves out the hyperfine field of that order, which would split it.", "The remaining notes are on the crystal's structure and ground state.", "r²SCAN leaves the 4f electron of trivalent Ce at the Fermi level, which can make an insulator a metal. A partly filled 4f shell has several states in r²SCAN, and a calculation can end in one that is up to 0.1 eV per atom above the lowest."], "caution": "Some of these results are doubtful; see the notes after them.", "structure": {"cell": {"a": 7.074, "c": 4.191}, "sites": [["Ce", "2c", "1/3", "2/3", 0], ["Th", "1a", 0, 0, 0], ["Si", "6k", 0.3338, 0, 0.5]], "relaxed_in": "r²SCAN", "starting_structure": "a calculated one from the Alexandria database"}, "values": {"sites": {"Ce": {"Vzz_1e21_V_per_m2": null}, "Th": {"Vzz_1e21_V_per_m2": -4.53, "asymmetry": 0.6, "Vzz_axis": "along c", "isotope": "229Th", "quadrupole_coupling_size_MHz": 340, "highest_NQR_line_MHz": 96.2}, "Si": {"Vzz_1e21_V_per_m2": -2.85, "asymmetry": 0.08}}}, "ground_state": {"method": "r²SCAN", "program": "dft", "energy_above_hull_meV_per_atom": 4, "magnetic_order": "antiferromagnetic"}, "notes_on_the_results": {"notes": ["In 10²¹ V/m², Vzz comes out as −2.72 (asymmetry 0.24) at Ce. That isn't given as a value, since the f shell may be partly filled, and this calculation can't be relied on for which of its orbitals are filled.", "At Si, a coarser mesh of k-points may change the gradient by up to a quarter, or by 0.04 × 10²¹ V/m² where it is small.", "The remaining notes are on the crystal's structure and ground state.", "Only some starts reach its moments, and DFT often gives such a metal moments that the real one lacks, so this one's may not be real.", "In its magnetic order, a distortion strains the crystal by up to 0.5%, which is averaged out in the structure that is given."]}, "run_times": {"this_property": ["r²SCAN single point with electric field gradients, 2 runs (18 atoms, spin-polarised): 89 s (240 k-points) and 2.1 min (528 k-points) on 16 vCPUs (Intel Xeon)."]}}